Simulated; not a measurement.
{"formula": "Sr3ZnPdO6", "space_group": "R-3c", "property": "dielectric response", "method": {"name": "r²SCAN perturbation theory, at 0 K", "program": "dft", "known_error": "In our tests against measurements, in r²SCAN, electronic permittivities under 5, in transition metals' compounds, were typically 10% off (4 crystals), and static ones under 20 were 4% off (85, mostly measured at room temperature)."}, "notes": ["The indices and the reflectance, at normal incidence, hold well below the gap and above the vibrations, and the polarisability is by Clausius and Mossotti's relation. A single permittivity is a mean over directions, and the single index and the reflectance follow from the mean electronic permittivity. The principal indices are listed lowest first, and the birefringence is their spread.", "Tensors have x along a and y in the plane of a and b, and a Born tensor is that of the atom at its site's listed position, with a row for each direction of the field.", "The listed frequencies are harmonic, at Γ and transverse, with each degenerate set given once. Stability away from Γ wasn't calculated.", "The remaining notes are on the crystal's structure and ground state.", "The gap of an oxide of Zn, Cd, In or tetravalent Sn in r²SCAN is often half the real one."], "values": {"static_permittivity": 13.4, "electronic_permittivity": 4.57, "ionic_permittivity": 8.83, "refractive_index": 2.14, "principal_refractive_indices": [2.084, 2.084, 2.243], "birefringence": 0.158, "reflectance_below_the_gap": 0.132, "electronic_polarisability_Å3_per_formula_unit": 19.2, "static_permittivity_tensor": [[13.1, 0, 0], [0, 13.1, 0], [0, 0, 14.1]], "electronic_permittivity_tensor": [[4.35, 0, 0], [0, 4.35, 0], [0, 0, 5.03]], "born_charges_e": [{"site": "Sr", "mean": 2.64, "tensor": [[2.7, 0, 0], [0, 2.94, 0.4], [0, 0.32, 2.29]]}, {"site": "Zn", "mean": 2.12, "tensor": [[1.33, 0, 0], [0, 1.33, 0], [0, 0, 3.7]]}, {"site": "Pd", "mean": 2.31, "tensor": [[1.97, -0.02, 0], [0.02, 1.97, 0], [0, 0, 2.97]]}, {"site": "O", "mean": -2.06, "tensor": [[-1.64, 0.49, -0.2], [0.37, -2.28, 0.49], [-0.33, 0.64, -2.26]]}], "infrared_active_frequencies_cm-1": [119, 124, 131, 135, 154, 178, 194, 232, 276, 287, 336, 367, 388, 391, 524, 531, 568], "permittivity_that_each_adds": [0.08, 0.24, 0.72, 0.12, 0.0, 1.72, 2.06, 1.91, 0.01, 0.0, 0.29, 0.02, 0.18, 0.26, 0.54, 0.16, 0.51], "other_optical_frequencies_cm-1": [106, 114, 121, 129, 154, 166, 167, 173, 208, 209, 214, 222, 225, 225, 303, 335, 344, 375, 431, 470, 563, 565, 583, 597, 610], "highest_polar_longitudinal_frequency_cm-1": 640}, "structure": {"cell": {"a": 9.607, "c": 11.12}, "sites": [["Sr", "18e", 0.3658, 0, 0.25], ["Zn", "6a", 0, 0, 0.25], ["Pd", "6b", 0, 0, 0], ["O", "36f", 0.0211, 0.1731, 0.3871]], "relaxed_in": "r²SCAN", "starting_structure": "a guess, made by putting other elements into another crystal's structure, and relaxing or resizing it with learned potentials"}, "ground_state": {"method": "r²SCAN", "program": "dft", "energy_above_hull_meV_per_atom": 0, "magnetic_order": "none"}, "notes_on_the_results": {"notes": ["Of the 8.83 that the ions add to the mean permittivity, 2.06 comes from the vibration at 194 cm⁻¹ (kinetic energy 67% Sr, 17% Pd and 16% O), 1.91 from that at 232 cm⁻¹ (53% Zn, 23% O and 17% Pd) and 1.72 from that at 178 cm⁻¹ (55% Sr, 23% Pd and 16% O). The lowest vibration that adds 0.1 or more is at 124 cm⁻¹ (80% Sr and 10% Pd), and adds 0.24. The polar vibrations' mean frequency, weighted by what each adds and taken over inverse squares, is 200 cm⁻¹.", "The lowest optical vibration's kinetic energy is 59% Zn and 38% Sr, and the highest one's 100% O.", "The structure's symmetry forbids piezoelectricity."]}, "run_times": {"this_property": ["r²SCAN DFPT Γ-point phonons, permittivity and Born charges with their ground state (22 atoms, 54 k-points, further k-points of its own for the field's response): 45 s on 16 vCPUs (AMD EPYC)."]}}